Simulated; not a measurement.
{"formula": "CaZrO3", "space_group": "R-3", "property": "electronic permittivity and Born charges", "method": {"name": "HSE06 perturbation theory, with the ions held, on the structure from r²SCAN", "program": "dft", "known_error": "In our tests of HSE06 on 19 crystals without moments, the electronic permittivity was typically 2% from the measured one, and at worst 35% too low."}, "notes": ["The indices and the reflectance, at normal incidence, hold well below the gap and above the vibrations, and the polarisability is by Clausius and Mossotti's relation. A single permittivity is a mean over directions, and the single index and the reflectance follow from the mean electronic permittivity. The principal indices are listed lowest first, and the birefringence is their spread.", "Tensors have x along a and y in the plane of a and b, and a Born tensor is that of the atom at its site's listed position, with a row for each direction of the field.", "The structure's stability wasn't tested in HSE06.", "The remaining notes are on the crystal's structure and ground state.", "The gap in r²SCAN is typically 20 to 30% too narrow, by our tests."], "structure": {"cell": {"a": 5.58, "c": 15.2}, "sites": [["Ca", "6c", 0, 0, 0.1387], ["Zr", "6c", 0, 0, 0.3514], ["O", "18f", 0.0214, 0.3903, 0.923]], "relaxed_in": "r²SCAN", "starting_structure": "a calculated one from the Open Quantum Materials Database"}, "values": {"electronic_permittivity": 3.61, "refractive_index": 1.9, "principal_refractive_indices": [1.823, 1.939, 1.939], "birefringence": 0.116, "reflectance_below_the_gap": 0.097, "electronic_polarisability_Å3_per_formula_unit": 7.59, "electronic_permittivity_tensor": [[3.76, 0, 0], [0, 3.76, 0], [0, 0, 3.32]], "born_charges_e": [{"site": "Ca", "mean": 2.54, "tensor": [[2.46, 0.03, 0], [-0.03, 2.46, 0], [0, 0, 2.72]]}, {"site": "Zr", "mean": 4.68, "tensor": [[5.22, 0, 0], [0, 5.22, 0], [0, 0, 3.59]]}, {"site": "O", "mean": -2.41, "tensor": [[-3.02, -0.56, 0.39], [-0.54, -2.1, -0.34], [0.45, -0.33, -2.1]]}]}, "measured": ["Measured on CaZrO3 (orthorhombic perovskite, Pnma): refractive index 2.06 (at 589 nm, greatest principal value)."], "ground_state": {"method": "r²SCAN", "program": "dft", "energy_above_hull_meV_per_atom": 17, "magnetic_order": "none"}, "notes_on_the_results": {"notes": ["The remaining notes are on the crystal's structure and ground state.", "The crystal lies 17 meV per atom above another structure of this formula, a measured one (COD 1532747) in space group Pnma."]}, "run_times": {"this_property": ["HSE06 single point (10 atoms, 25 k-points): 7 s on 16 vCPUs (AMD EPYC).", "HSE06 DFPT permittivity and Born charges with their ground state (10 atoms, 25 k-points, further k-points of its own for the field's response): 45 s on 16 vCPUs (AMD EPYC).", "Together these used 14 vCPU-minutes."]}}